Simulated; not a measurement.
{"formula": "NpSn2Cl8", "space_group": "C2/m", "property": "Mössbauer parameters", "of": {"nucleus": "237Np"}, "method": {"name": "r²SCAN+rVV10", "program": "dft", "known_error": "In our tests its isomer shifts missed 6 measured ones by 6 mm/s on average, of a range of 92."}, "notes": ["The parameters are for atoms at rest. They are calculated with harder PAW data than usual. Velocities are for the γ ray of 59.54 keV. The coupling is eQVzz, for the ground level's tabulated quadrupole moment Q of +3886 mb (Stone, IAEA, INDC(NDS)-0833, 2021).", "The isomer shift is against NpAl₂, from the density at the nucleus by a straight line that is fitted to the measured shifts of 6 sites. So few sites, of which only one is in a metal, make the known error itself unsure. The one of Np(VI) was missed by 16 mm/s when it was left out of the fit. We haven't compared this nucleus's calculated couplings with measured ones.", "Spin–orbit coupling is left out, which can move the gradients at and beside Np and Sn. In our tests it moved some heavy elements' by next to nothing, and Bi's in Bi₂Se₃ by over half.", "The gradients are those of the magnetic state, whose order, uneven filling of the orbitals or slight distortion can give a site a gradient or an asymmetry that the structure's symmetry forbids.", "The remaining notes are on the crystal's structure and ground state.", "A partly filled 5f shell has several states in r²SCAN, and a calculation can end in one that is up to 0.1 eV per atom above the lowest, with another gap and another ranking of the magnetic orders.", "The ground state's moments on neptunium are the spins alone, without the orbital moments that spin–orbit coupling brings. The real moments on neptunium, and their order, may be quite different, or they may vanish.", "r²SCAN puts the filled 5f levels of neptunium too high and the empty ones too low, so the real gap may be much wider than r²SCAN's, as it was by 1.5 to 2 eV in our tests of three dioxides.", "With spin–orbit coupling a gap in r²SCAN+rVV10 is usually too narrow, so it needn't be nearer the real one than the gap without.", "r²SCAN+rVV10 can choose the wrong magnetic order, or give one to a crystal that really has none."], "caution": "The crystal's structure or ground state is in some doubt; see the notes after the results.", "structure": {"cell": {"a": 11.882, "b": 8.881, "c": 6.352, "beta": 107.87}, "sites": [["Np", "2a", 0, 0, 0], ["Sn", "4i", 0.3443, 0, 0.5659], ["Cl", "4i", 0.1245, 0, 0.7387], ["Cl", "4i", 0.4239, 0, 0.2182], ["Cl", "8j", 0.1487, 0.2003, 0.2432]], "relaxed_in": "r²SCAN+rVV10", "starting_structure": "a calculated one from the Alexandria database"}, "values": {"sites": {"Np": {"isomer_shift_mm_per_s": -4, "quadrupole_coupling_mm_per_s": null}}}, "ground_state": {"method": "r²SCAN+rVV10", "program": "dft", "energy_above_hull_meV_per_atom": 61, "magnetic_order": "ferromagnetic", "kind_of_order_is_decided_in_this_method": false}, "notes_on_the_results": {"notes": ["At Np the calculation gives a quadrupole coupling eQVzz of −31.18 mm/s, from Vzz = −15.9 at 18° to its shortest bond (to Cl) and η = 0.91, with Vzz in 10²¹ V/m².", "No quadrupole coupling is given as a value, since the f shell may be partly filled, and this calculation can't be relied on for which of its orbitals are filled.", "No hyperfine field is given, since at Np it usually comes mostly from the 5f electrons' orbital moment, which needs spin–orbit coupling.", "The remaining notes are on the crystal's structure and ground state.", "The magnetic order is undecided, since the lowest states are too close to rank with confidence.", "The gap depends on the order: in r²SCAN+rVV10 and on the same k-points, another state, with opposed spins and no net moment, has a gap that is 0.06 eV wider."]}, "run_times": {"this_property": ["r²SCAN+rVV10 single point with electric field gradients (11 atoms, 120 k-points, spin-polarised, 800 eV cutoff): 3.7 min on 16 vCPUs (Intel Xeon)."]}}